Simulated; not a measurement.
{"series": "on bare W(110): WL₆ dissociates at its bond to L", "what_changes": "the ligand L", "about": "These values are gathered from the members' own records, and the series may have further members that aren't given here. A pair of members is compared in the methods that have both. The methods disagree on it if two put it in opposite orders, each by more than any stated margin, and it's otherwise too close to tell if one is within that margin. Signs are counted likewise. A percentage is null where the mean size is within the margin. Agreement between methods doesn't show that they're right.", "quantities": [{"quantity": "the barrier from the lowest earlier minimum on the surface to the saddle, in eV"}, {"quantity": "the largest rise on the whole way from the reactants to the products, any desorption included, in eV"}, {"quantity": "the saddle's energy from the gas, in eV", "methods_and_checks": ["Plane-wave PAW DFT on slabs in the DFT code, with no zero-point terms. A learned potential proposed the structures, r²SCAN+rVV10 converged them, and any other method is a single point on those. This sort of step missed our check against measurements. Against 10 barriers from the gas to the dissociation of H₂, CH₄ and NH₃ on elemental metals, derived from experiments, r²SCAN+rVV10 was off by 0.34 eV on average (55% of their mean size), and too low in 9. Of 24 differences over 0.3 eV between those cases, r²SCAN+rVV10 had the right sign in 24, and was off by 0.26 eV (35%) on average. Most of the references are for a rigid face, where ours relaxes. That of H₂ on Ru is on the way in from the gas, where ours is a later saddle. No precursor was checked. RPBE has no dispersion term, so can put a state that dispersion binds, as it does a large adsorbed molecule, far too high. The methods' agreement is therefore also counted without it."], "members": [{"member": "CO", "note": "Its own record lists a doubt. Its path starts with one bond already parted, for which no saddle was located.", "r²SCAN+rVV10": -5.3, "rev-vdW-DF2": -4.54, "RPBE": -1.95}, {"member": "F", "note": "Its own record lists a doubt.", "r²SCAN+rVV10": -2.1, "rev-vdW-DF2": -1.57, "RPBE": -0.24}], "agreement": {"margin": 0.03, "all methods but RPBE": {"on_each_member's_sign": {"agree": 2, "disagree": 0}, "on_each_pair's_order": {"agree": 1, "disagree": 0}}, "all methods": {"on_each_member's_sign": {"agree": 2, "disagree": 0}, "on_each_pair's_order": {"agree": 1, "disagree": 0}}, "rev-vdW-DF2 against r²SCAN+rVV10": {"on_each_member's_sign": {"agree": 2, "disagree": 0}, "on_each_pair's_order": {"agree": 1, "disagree": 0}, "mean_difference": 0.645, "mean_absolute_difference_as_percent_of_the_mean_size": 17.4, "mean_absolute_difference_in_changes_between_members_as_percent_of_their_mean_size": 7.2}, "RPBE against r²SCAN+rVV10": {"on_each_member's_sign": {"agree": 2, "disagree": 0}, "on_each_pair's_order": {"agree": 1, "disagree": 0}, "mean_difference": 2.6, "mean_absolute_difference_as_percent_of_the_mean_size": 70.4, "mean_absolute_difference_in_changes_between_members_as_percent_of_their_mean_size": 46.6}}}, {"quantity": "the reaction energy, in eV", "methods_and_checks": ["Plane-wave PAW DFT on slabs in the DFT code, with no zero-point terms. A learned potential proposed the structures, r²SCAN+rVV10 converged them, and any other method is a single point on those. This sort of step missed our check against measurements. Against 10 barriers from the gas to the dissociation of H₂, CH₄ and NH₃ on elemental metals, derived from experiments, r²SCAN+rVV10 was off by 0.34 eV on average (55% of their mean size), and too low in 9. Of 24 differences over 0.3 eV between those cases, r²SCAN+rVV10 had the right sign in 24, and was off by 0.26 eV (35%) on average. Most of the references are for a rigid face, where ours relaxes. That of H₂ on Ru is on the way in from the gas, where ours is a later saddle. No precursor was checked. RPBE has no dispersion term, so can put a state that dispersion binds, as it does a large adsorbed molecule, far too high. The methods' agreement is therefore also counted without it."], "members": [{"member": "CO", "note": "Its own record lists a doubt.", "r²SCAN+rVV10": -6.31, "rev-vdW-DF2": -5.39, "RPBE": -2.64}, {"member": "F", "note": "Its own record lists a doubt.", "r²SCAN+rVV10": -3.77, "rev-vdW-DF2": -3.1, "RPBE": -1.55}], "agreement": {"margin": 0.03, "all methods but RPBE": {"on_each_member's_sign": {"agree": 2, "disagree": 0}, "on_each_pair's_order": {"agree": 1, "disagree": 0}}, "all methods": {"on_each_member's_sign": {"agree": 2, "disagree": 0}, "on_each_pair's_order": {"agree": 1, "disagree": 0}}, "rev-vdW-DF2 against r²SCAN+rVV10": {"on_each_member's_sign": {"agree": 2, "disagree": 0}, "on_each_pair's_order": {"agree": 1, "disagree": 0}, "mean_difference": 0.795, "mean_absolute_difference_as_percent_of_the_mean_size": 15.8, "mean_absolute_difference_in_changes_between_members_as_percent_of_their_mean_size": 9.8}, "RPBE against r²SCAN+rVV10": {"on_each_member's_sign": {"agree": 2, "disagree": 0}, "on_each_pair's_order": {"agree": 1, "disagree": 0}, "mean_difference": 2.94, "mean_absolute_difference_as_percent_of_the_mean_size": 58.4, "mean_absolute_difference_in_changes_between_members_as_percent_of_their_mean_size": 57.1}}}]}